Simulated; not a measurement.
{"formula": "SrSc(PO4)2", "space_group": "C2/m", "property": "refractive index and optical absorption", "method": {"name": "r²SCAN by independent particles, moved to HSE06's gap, without excitons, local fields, phonons or spin–orbit coupling", "program": "dft", "known_error": "We have no test on magnets, and in our tests on 54 other crystals with direct gaps over 1.2 eV, it missed the refractive index measured below the gap by 3% on average."}, "notes": ["The onsets share the error of HSE06's gap. We have no test on such magnets, and in our tests on 44 magnetic insulators of 3d metals HSE06 missed the measured gap by 0.7 eV on average.", "Coordinates of k are in the reciprocal axes of the conventional cell.", "The remaining notes are on the crystal's structure and ground state.", "Where the moments lie on non-metals, the gap in r²SCAN can be far narrower than a hybrid functional's.", "r²SCAN can choose the wrong magnetic order, or give one to a crystal that really has none."], "caution": "Some of these results are doubtful; see the notes after them.", "values": {"refractive_index_at_long_wavelengths": 1.81, "electronic_permittivity": 3.28, "refractive_index_at_589_nm": 2.01, "refractive_index_at_589_nm_by_polarisation": {"along b": 1.7, "at 24° from c": 1.7, "at 30° from a": 2.53}, "birefringence_at_long_wavelengths": 0.433, "birefringence_at_589_nm": 0.833, "abbe_number": null, "onset_of_direct_absorption_at_1_per_μm_eV": 2.48, "onset_above_band_gap_eV": 0.46, "onset_of_direct_absorption_at_10_per_μm_eV": 2.61, "direct_absorption_at_589_nm_per_μm": 0, "efficiency_of_an_ideal_solar_cell_0.5_μm_thick_by_direct_absorption_percent": 10.9}, "structure": {"cell": {"a": 9.138, "b": 5.258, "c": 6.921, "beta": 95.52}, "sites": [["Sr", "2a", 0, 0, 0], ["Sc", "2c", 0, 0, 0.5], ["P", "4i", 0.3428, 0, 0.7553], ["O", "4i", 0.1751, 0, 0.7205], ["O", "4i", 0.3744, 0, 0.9829], ["O", "8j", 0.0914, 0.2592, 0.3222]], "relaxed_in": "r²SCAN", "starting_structure": "a calculated one from the Alexandria database"}, "ground_state": {"method": "r²SCAN", "program": "dft", "energy_above_hull_meV_per_atom": 105, "magnetic_order": "ferromagnetic", "kind_of_order_is_decided_in_this_method": false}, "notes_on_the_results": {"notes": ["Every transition is moved up by 1.23 eV, which makes the least direct gap 2.34 eV, as in HSE06. The band gap in HSE06 is 2.02 eV, and without phonons nothing is absorbed between the two.", "The transition across r²SCAN's least direct gap, at the zone-boundary point k = (0, 0, 0.5), is forbidden or nearly so: its Kane energy 2|p|²/m is under 0.01 eV. No transition at that point up to 3.0 eV higher has a mean Kane energy of 1 eV.", "Some polarisation reaches 1 per μm at 2.35 eV, and at 3.03 eV all of them do, a spread of 0.68 eV. The first polarisation lies along b and the last at 21° from c, 90° apart.", "Up to 9 eV, the mean ε₂, smoothed by 0.1 eV, has peaks of 4.4 at 2.8 eV, 0.76 at 4.3 eV and 1.9 at 7.2 eV.", "The mean index rises by 0.5990 from 656 to 486 nm, for an Abbe number of 1.7, which doesn't count, since the crystal absorbs at or near those wavelengths.", "Sunlight (AM1.5G) offers 14.1 mA/cm² above the band gap of 2.02 eV, of which a film 500 nm thick on a mirror, with no reflection at its front, absorbs 7.0 by direct transitions. With only the radiative loss of a perfect absorber with that gap, a film's efficiency would be 10.9%. With so indirect a gap a real film also absorbs with a phonon's help, as silicon does, and could be far more efficient. That is as uncertain as the absorption near the edge.", "The shift exceeds the gap that it corrects, so the strength of the absorption near the edge is uncertain. Where that absorption is strong, the index is uncertain too, even at long wavelengths. In a magnet one shift for all transitions is crude, and those within an ion's own shell, which colour many such crystals, are missing. Local fields, which are strong in a molecule or a molecular ion, would lower the index most along its bonds, and can halve the birefringence.", "The remaining notes are on the crystal's structure and ground state.", "The crystal's relaxation began in space group P-3m1 with 12 atoms in the primitive cell, and didn't keep that symmetry.", "The magnetic order is undecided, since the lowest states are too close to rank with confidence.", "The gap depends on the order: in r²SCAN and on the same k-points, another state, with opposed spins and no net moment, has a gap that is 0.18 eV wider."]}, "run_times": {"this_property": ["HSE06 single point with band energies (12 atoms, 48 k-points, bands at 6 k-points, spin-polarised): 35 s on 16 vCPUs (Intel Xeon).", "r²SCAN single point with independent-particle optics (12 atoms, 240 k-points, 120-point k-mesh for the optics, 87 bands, k·p interpolation between the k-points, spin-polarised): 30 s on 16 vCPUs (Intel Xeon).", "r²SCAN single point with independent-particle optics (12 atoms, 240 k-points, 1 k-point for the optics, 26 empty bands, spin-polarised): 34 s on 16 vCPUs (Intel Xeon).", "Together these used 26 vCPU-minutes."]}}